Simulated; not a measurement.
{"formula": "Zr2Sb", "space_group": "Pnma", "property": "electric field gradients and quadrupole couplings", "method": {"name": "r²SCAN", "program": "dft", "known_error": "In our tests on 74 crystals, 83 quadrupole couplings of various elements lay typically 10% from the measured ones, and within 25% four times in five, though small ones can be far off."}, "notes": ["The gradients are for atoms at rest. Vzz is the tensor's principal value of largest size. A coupling is the size of eQVzz/h, for the isotope's tabulated quadrupole moment Q (Stone, IAEA, INDC(NDS)-0833, 2021). A site's number counts its element's sites in the structure's order.", "Spin–orbit coupling is left out, which can move the gradients at and beside Sb. In our tests it moved some heavy elements' by next to nothing, and Bi's in Bi₂Se₃ by over half."], "caution": "Some of these results are doubtful; see the notes after them.", "values": {"sites": {"Zr1": {"Vzz_1e21_V_per_m2": -2.78, "asymmetry": 0.98, "isotope": "91Zr", "quadrupole_coupling_size_MHz": 11.8, "highest_NQR_line_MHz": 3.14}, "Zr2": {"Vzz_1e21_V_per_m2": 2.84, "asymmetry": 0.15, "isotope": "91Zr", "quadrupole_coupling_size_MHz": 12.1, "highest_NQR_line_MHz": 3.6}, "Sb": {"Vzz_1e21_V_per_m2": 8.15, "asymmetry": 0.35, "Vzz_axis": "at 80° to its shortest bond (to Zr)", "isotope": "121Sb", "quadrupole_coupling_size_MHz": 107, "highest_NQR_line_MHz": 31.4}}}, "structure": {"cell": {"a": 7.466, "b": 3.921, "c": 9.325}, "sites": [["Zr", "4c", 0.0565, 0.25, 0.1711], ["Zr", "4c", 0.1319, 0.25, 0.5641], ["Sb", "4c", 0.2393, 0.25, 0.8637]], "relaxed_in": "r²SCAN", "starting_structure": "a calculated one from the Alexandria database"}, "ground_state": {"method": "r²SCAN", "program": "dft", "energy_above_hull_meV_per_atom": 6, "magnetic_order": "none"}, "notes_on_the_results": {"notes": ["By Löwdin's projections, Sb's p orbital along the axis of Vzz holds 1.24 electrons, and the two across it 1.25 each on average. These counts move charge from anions to cations, so they compare only between sites with like neighbours, and to about 0.03 electron. In our tests an imbalance of under 0.2 electron followed the gradient poorly.", "At Zr1 and Zr2, a coarser mesh of k-points may change the gradient by up to a quarter, or by 0.04 × 10²¹ V/m² where it is small.", "Where the asymmetry is near 1, Vzz's sign and axis say little.", "The remaining notes are on the crystal's structure and ground state.", "The crystal lies 6 meV per atom above another structure of this formula, one from the Materials Project in space group I4/mmm."]}, "run_times": {"this_property": ["r²SCAN single point with electric field gradients, 2 runs (12 atoms): 7 s (320 k-points) and 13 s (660 k-points) on 16 vCPUs (AMD EPYC).", "r²SCAN single point (12 atoms, 320 k-points): 9 s on 16 vCPUs (AMD EPYC).", "Together these used 7.7 vCPU-minutes."]}}